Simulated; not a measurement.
{"formula": "Fe6OF11", "space_group": "P1", "property": "magnetic ground state among collinear orders", "method": {"name": "r²SCAN+U (U = 2.5 eV on Fe)", "program": "dft", "known_error": "On oxides and halides with a U in our tests, it told rightly whether a magnet has a net moment or is an antiferromagnet in 158 of 184, missed measured ordered moments by 0.3 μB on average, and gave an order to 10 of 11 that really have none. Its competing phases and elements may have used any of our builds. Put on one zero, their energies agreed within 0.13 meV per atom in nine of ten, but about one magnetic run in fifty ended in another state."}, "notes": ["The moments are spins alone, and a site's is that within a sphere whose radius is about 0.4 of its atom's shortest bond.", "A label such as Fe1 counts that element's sites, in the structure's order.", "In our tests on five chlorides and bromides, the gap in r²SCAN with a U was up to 1.5 eV too narrow. We have tested no fluoride, whose gap may be several eV too narrow."], "caution": "Some of these results are doubtful; see the notes after them.", "values": {"magnetic_order": "ferrimagnetic", "kind_of_order_is_decided_in_this_method": true, "net_moment_μB_per_formula_unit": 1.0, "magnetisation_T": 0.054, "site_moments_μB": {"Fe1": 3.84, "Fe2": 3.45, "Fe3": 3.44, "Fe4": -3.43, "Fe5": -3.42, "Fe6": -3.31, "O": 0.23, "F3": 0.04, "F10": 0.04}, "list_of_orders": [{"order": "the ground state's order (spins opposed in none of the Fe1–Fe2 pairs at 3.06 Å, none of the Fe5–Fe6 pairs at 3.26 Å, none of the Fe4–Fe5 pairs at 3.27 Å, none of the Fe4–Fe6 pairs at 3.27 Å, all of the Fe1–Fe6 pairs at 3.48 Å, all of the Fe3–Fe5 pairs at 3.72 Å and all of the Fe3–Fe4 pairs at 3.73 Å)", "energy_meV_per_magnetic_atom": -49}, {"order": "spins opposed in all of the Fe1–Fe2 pairs at 3.06 Å, none of the Fe5–Fe6 pairs at 3.26 Å, none of the Fe4–Fe5 pairs at 3.27 Å, none of the Fe4–Fe6 pairs at 3.27 Å, all of the Fe1–Fe6 pairs at 3.48 Å, all of the Fe3–Fe5 pairs at 3.72 Å and all of the Fe3–Fe4 pairs at 3.73 Å", "energy_meV_per_magnetic_atom": -48}, {"order": "spins opposed in all of the Fe1–Fe2 pairs at 3.06 Å, all of the Fe5–Fe6 pairs at 3.26 Å, none of the Fe4–Fe5 pairs at 3.27 Å, none of the Fe4–Fe6 pairs at 3.27 Å, all of the Fe1–Fe6 pairs at 3.48 Å, all of the Fe3–Fe5 pairs at 3.72 Å and all of the Fe3–Fe4 pairs at 3.73 Å", "energy_meV_per_magnetic_atom": -48}, {"order": "parallel spins", "energy_meV_per_magnetic_atom": 0}]}, "structure": {"cell": {"a": 4.712, "b": 5.72, "c": 8.026, "alpha": 88.95, "beta": 89.67, "gamma": 89.43}, "sites": [["Fe", "1a", 0, 0, 0], ["Fe", "1a", 0.0052, 0.3119, 0.6856], ["Fe", "1a", 0.0273, 0.6422, 0.3323], ["Fe", "1a", 0.5164, 0.1481, 0.3422], ["Fe", "1a", 0.5247, 0.8058, 0.6715], ["Fe", "1a", 0.5325, 0.4645, -0.0001], ["O", "1a", 0.8201, 0.2588, 0.9159], ["F", "1a", 0.2117, 0.3413, 0.4432], ["F", "1a", 0.221, 0.6928, 0.0918], ["F", "1a", 0.2261, 0.9948, 0.7866], ["F", "1a", 0.3059, 0.1727, 0.1116], ["F", "1a", 0.3215, 0.8415, 0.4358], ["F", "1a", 0.325, 0.5063, 0.7673], ["F", "1a", 0.7086, 0.4546, 0.2454], ["F", "1a", 0.7248, 0.1053, 0.5706], ["F", "1a", 0.7358, 0.7721, 0.9057], ["F", "1a", 0.8212, 0.9522, 0.227], ["F", "1a", 0.826, 0.6126, 0.5691]], "relaxed_in": "r²SCAN+U (U = 2.5 eV on Fe)", "starting_structure": "a calculated one from the Alexandria database"}, "ground_state": {"method": "r²SCAN+U", "program": "dft", "energy_above_hull_meV_per_atom": 23}, "notes_on_the_results": {"notes": ["By their coarse meshes of k-points, the list's energies can be several meV off.", "Spins are parallel out to 3.38 Å, and opposed in all of the Fe1–Fe6 pairs at 3.43 Å and in all of the Fe2–Fe6 pairs at 3.47 Å. The pairs that F bridges at over 140° are Fe–F–Fe at 3.78 Å (141°), all opposed.", "This is the lowest state found from 49 collinear starts. The list's distances and energies, per Fe, are from rougher runs with fewer k-points, on the structure relaxed from parallel spins. With the two compared states relaxed and with the full k-points, this state lies 52 meV per Fe below parallel spins. The list leaves out further states, from −46 up.", "The electrons with a U may settle in several states, and this is the lowest that a search found in this cell."]}}